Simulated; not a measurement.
{"stack_from_the_bottom_up": "Nb(110) | Ru(0001)", "subject": "The electrical resistance and the adhesion of a clean, sharp join of two conductors, as at the floor of a via in a chip's wiring.", "series": ["Sharp joins with Nb(110) (what changes is the other conductor, and with it the match of the lattices)", "Sharp joins with Ru(0001) (what changes is the other conductor, and with it the match of the lattices)"], "method": {"structure": "Plane-wave PAW r²SCAN in our DFT code, at 0 K, with a smooth cutoff centred on 450 eV and no spin–orbit coupling. The slab has 100 atoms and 70 Å², with vacuum beyond it and a dipole correction. Its crystals share one plane lattice, at which each bulk was relaxed along the normal. Each lead's outer planes keep that bulk's spacing, and the upper ones move as one block. The rest was relaxed with 12 k-points in the plane and 0.2 eV of Gaussian smearing, without spin.", "search": "The learned potentials PET-MAD-XS and PET-MAD proposed forms, in 360 relaxations and short anneals. Those varied each crystal's translation and twin, and the number of each lead's atoms at its face (by whole formula units), which come from or go to its bulk. 2 of 2 independent searches ended within 0.01 J/m² of PET-MAD's lowest. r²SCAN relaxed 2 forms, and the lowest that kept both leads' crystals whole is given. The faces, their terminations and orientation, and the repeat were chosen, and not searched. The interfaces were kept sharp, so mixing and reaction weren't tried.", "resistance": "Landauer transmission at zero bias between two semi-infinite perfect crystals, from plane-wave PAW DFT in our DFT code, in r²SCAN, PBEsol and LAK (the meta-GGA of Lebeda, Aschebrock and Kümmel), all on one structure. The junction's potential comes from a slab of 202 atoms, with about 15 Å or more of each crystal, k-points that span 38 Å or more, a Gaussian smearing of 0.1 eV and no search for lower electronic states. Each crystal's potential comes from a bulk run of its own. The plane waves fade out smoothly around 450 eV in r²SCAN, 360 eV in PBEsol and 570 eV in LAK. The conductance per area, G, is averaged over the electrons' energies at 300 K, with the atoms at rest, and is summed over 82 inequivalent k-points in r²SCAN, on a fixed mesh of 20×8. With G₁ and G₂ the perfect crystals' ballistic conductances, the specific resistance is 1/G − (1/G₁ + 1/G₂)/2, a formula that takes the arriving electrons' directions to be randomised. 1 fΩ m² is 10⁻¹⁵ Ω m².", "adhesion": "The work of adhesion parts two materials. A bare lead is left with a perfect, pure face, for which any atoms come from or go to its bulk. Each half keeps the stack's plane lattice, and was shaken and relaxed by r²SCAN, with no search for reconstructions. The energies are single points with 24 k-points and 0.15 eV of smearing, extrapolated to none, each with a search for lower electronic states, which tries other magnetic orders in r²SCAN only. PBEsol and RPBE use r²SCAN's structures, scaled evenly to their own mean volume of the two leads."}, "checks_and_errors": {"resistance": "This method missed its lab check. On sharp joins of 27 pairs of elemental metals, the main method differed from the resistances measured in cold, mostly sputtered multilayers by a factor of 1.8 on average, with 16 too high, and several off by over threefold. A magnet counted by a quarter of the sum of its two spins' resistances. Without the 4 pairs that mix most in those samples the mean factor was 1.6. Where two pairs' measurements differ by over 75%, it ordered them rightly 83% of the time. Through a layer of h-BN it was many orders of magnitude under the one measurement, whose transferred sheet may not have been in clean contact. We found no usable measurement for a conducting liner, a residue or a compound's join. As a second code, SIESTA with TBtrans repeated 88 of our smaller junctions in PBEsol, on the same structures and by the same formula. Of those, 53 had a liner or residue, and 81 were drawn at random. It gave no result on 2 more. It hadn't finished 2 more. Our DFT code's whole resistance differed from SIESTA's by a median 1.9%, and by at most 17%.", "adhesion": "Works of adhesion missed our lab check, on 12 similar pairs, nearly all with Cu. Clean cells at 0 K differed from the measurements, most of which were made hot, by 99% of their size on average (10 too high).", "our_tests_of_these_stacks": "In 12 stacks, longer leads with refined k-points moved the resistance by under 4%, but by 9% through graphene. In eight, denser k-points moved the work by under 1%. Relaxing 4 Å more of each lead moved the work by up to 3%, and the resistance by up to 4% in six joins and by 5, 9 and 21% through three crystalline films. In 12 joins drawn at random, a search of twice the effort from another seed found a form over 0.01 J/m² lower once, by 0.02 J/m². Another orientation can change both values far more.", "limits": "A real join is often rough, mixed or contaminated. A small repeat has no widely spaced misfit dislocations, and fixes the crystals' orientation and strain."}, "layers_in_r²SCAN": {"lower Nb": {"crystal": "bcc", "surface_cells": 9, "principal_strains_in_the_plane_percent": [0.1, 0.0], "strain_along_the_normal_percent": -0.1}, "upper Ru": {"crystal": "hcp", "surface_cells": 11, "principal_strains_in_the_plane_percent": [0.0, -0.1], "strain_along_the_normal_percent": 0.0, "least_angle_between_its_closest_rows_and_those_of_the_crystal_below_deg": 5}, "atoms_added_to_the_lower_and_the_upper_lead's_perfect_face": [0, 0]}, "resistance": {"by_method": {"r²SCAN": {"specific_resistance_fOhm_m2": 0.714, "conductance_per_fOhm_m2": 0.7829, "perfect_crystal's_ballistic_conductance_per_fOhm_m2": {"lower Nb": 1.87, "upper Ru": 1.69}, "percent_of_channels_reflected": {"lower Nb": 58.2, "upper Ru": 53.7}, "percent_that_must_reflect_for_want_of_a_channel_at_the_same_wavevector_of_this_cell": {"lower Nb": 13.0, "upper Ru": 4.0}, "change_in_the_resistance_on_every_other_k_point_percent": 0.2}, "PBEsol": {"specific_resistance_fOhm_m2": 0.7, "conductance_per_fOhm_m2": 0.7925, "perfect_crystal's_ballistic_conductance_per_fOhm_m2": {"lower Nb": 1.89, "upper Ru": 1.68}, "percent_of_channels_reflected": {"lower Nb": 58.0, "upper Ru": 52.9}, "percent_that_must_reflect_for_want_of_a_channel_at_the_same_wavevector_of_this_cell": {"lower Nb": 14.0, "upper Ru": 4.0}, "change_in_the_resistance_on_every_other_k_point_percent": 0.4}, "LAK": {"specific_resistance_fOhm_m2": 0.734, "conductance_per_fOhm_m2": 0.7694, "perfect_crystal's_ballistic_conductance_per_fOhm_m2": {"lower Nb": 1.85, "upper Ru": 1.7}, "percent_of_channels_reflected": {"lower Nb": 58.3, "upper Ru": 54.6}, "percent_that_must_reflect_for_want_of_a_channel_at_the_same_wavevector_of_this_cell": {"lower Nb": 13.0, "upper Ru": 5.0}, "change_in_the_resistance_on_every_other_k_point_percent": 0.3}}, "range_across_methods_as_percent_of_their_mean": 4.8, "what_it_adds_to_a_via_of_10_by_10_nm_in_r²SCAN_ohm": 7.14, "specific_resistance_if_the_join_scattered_every_electron_at_random_from_r²SCAN's_leads_fOhm_m2": 0.563}, "adhesion": {"lower Nb | upper Ru": {"work_of_adhesion_J_m2": {"r²SCAN": 4.89, "PBEsol": 5.08, "RPBE": 4.17}, "work_functions_of_the_parted_faces_in_r²SCAN_eV": {"lower half": 4.57, "upper half": 4.96}}}, "with_copper_for_comparison": {"Nb(110) | Cu(111)": {"specific_resistance_fOhm_m2": {"r²SCAN": 0.722, "PBEsol": 0.687, "LAK": 0.766}, "work_of_adhesion_J_m2": {"r²SCAN": 3.29, "PBEsol": 3.45, "RPBE": 2.6}}, "Cu(111) | Ru(0001)": {"specific_resistance_fOhm_m2": {"r²SCAN": 1.05, "PBEsol": 1.06, "LAK": 1.04}, "work_of_adhesion_J_m2": {"r²SCAN": 3.33, "PBEsol": 3.56, "RPBE": 2.57}}}, "bonds_and_charges_in_r²SCAN": {"lower Nb | upper Ru": {"spacing_of_the_two_first_layers_A": 2.3, "their_ranges_of_heights_A": [0.05, 0.14], "pairs_of_the_two_materials": {"Nb-Ru": {"shortest_A": 2.54, "within_3.48_A": {"per_nm2": 41.7, "mean_A": 2.86}}}, "atoms_at_the_interface": {"lower Nb": {"Nb": {"atoms": 9, "mean_bader_charge_e": 0.37}}, "upper Ru": {"Ru": {"atoms": 11, "mean_bader_charge_e": -0.32}}}}, "the leads' deeper relaxed planes": {"lower Nb": {"Nb": {"atoms": 18, "mean_bader_charge_e": 0.0}}, "upper Ru": {"Ru": {"atoms": 22, "mean_bader_charge_e": 0.01}}}, "net_bader_charge_e_per_nm2": {"lower Nb": 4.8, "upper Ru": -4.8}}, "structure": {"about": "The relaxed slab. Its first 18 atoms and its next 22 are perfect crystal, which the lower and the upper lead continue.", "cell_A": [[4.6777, 0.0, 0.0], [-2.3389, 14.8691, 0.0], [0.0, 0.0, 34.0]], "atoms_A": [["Nb", 2.339, 8.261, 8.833], ["Nb", 0.0, 6.608, 8.833], ["Nb", 2.339, 4.956, 8.833], ["Nb", 0.0, 3.304, 8.833], ["Nb", 2.339, 1.652, 8.833], ["Nb", 0.0, 0.0, 8.833], ["Nb", 0.0, 13.217, 8.833], ["Nb", 2.339, 11.565, 8.833], ["Nb", 0.0, 9.913, 8.833], ["Nb", 2.339, 6.608, 6.5], ["Nb", 0.0, 4.956, 6.5], ["Nb", 2.339, 3.304, 6.5], ["Nb", 0.0, 1.652, 6.5], ["Nb", 2.339, 0.0, 6.5], ["Nb", 2.339, 13.217, 6.5], ["Nb", 0.0, 11.565, 6.5], ["Nb", 2.339, 9.913, 6.5], ["Nb", 0.0, 8.261, 6.5], ["Ru", 0.018, 4.345, 24.523], ["Ru", 2.357, 5.696, 24.523], ["Ru", 0.018, 7.048, 24.523], ["Ru", 2.357, 8.4, 24.523], ["Ru", 0.018, 9.752, 24.523], ["Ru", 2.357, 11.103, 24.523], ["Ru", 0.018, 12.455, 24.523], ["Ru", 2.357, 13.807, 24.523], ["Ru", 2.357, 0.289, 24.523], ["Ru", 0.018, 1.641, 24.523], ["Ru", 2.357, 2.993, 24.523], ["Ru", 3.136, 4.345, 26.654], ["Ru", 0.797, 5.696, 26.654], ["Ru", 3.136, 7.048, 26.654], ["Ru", 0.797, 8.4, 26.654], ["Ru", 3.136, 9.752, 26.654], ["Ru", 0.797, 11.103, 26.654], ["Ru", -1.541, 12.455, 26.654], ["Ru", 0.797, 13.807, 26.654], ["Ru", 0.797, 0.289, 26.654], ["Ru", 3.136, 1.641, 26.654], ["Ru", 0.797, 2.993, 26.654], ["Nb", 2.409, 13.269, 15.829], ["Nb", -0.094, 11.603, 15.849], ["Nb", 2.156, 9.925, 15.831], ["Nb", -0.185, 8.243, 15.83], ["Nb", 2.237, 6.564, 15.849], ["Nb", 0.062, 4.897, 15.831], ["Nb", 2.546, 3.262, 15.806], ["Nb", 0.264, 1.647, 15.801], ["Nb", 2.55, 0.032, 15.805], ["Nb", 2.292, 11.566, 13.481], ["Nb", -0.096, 9.912, 13.48], ["Nb", 2.243, 8.257, 13.48], ["Nb", -0.047, 6.603, 13.481], ["Nb", 2.367, 4.95, 13.48], ["Nb", 0.102, 3.299, 13.471], ["Nb", 2.472, 1.65, 13.467], ["Nb", 0.102, 0.001, 13.471], ["Nb", 0.028, 13.219, 13.479], ["Nb", 2.314, 9.909, 11.168], ["Nb", -0.024, 8.262, 11.169], ["Nb", 2.327, 6.616, 11.168], ["Nb", 0.005, 4.968, 11.166], ["Nb", 2.362, 3.314, 11.16], ["Nb", 0.031, 1.653, 11.156], ["Nb", 2.361, -0.009, 11.16], ["Nb", 2.342, 13.205, 11.165], ["Nb", -0.015, 11.555, 11.167], ["Ru", 3.086, 4.39, 18.127], ["Ru", 0.791, 5.738, 18.184], ["Ru", 3.182, 7.08, 18.177], ["Ru", 0.874, 8.409, 18.128], ["Ru", -1.465, 9.739, 18.131], ["Ru", 0.841, 11.069, 18.181], ["Ru", -1.55, 12.411, 18.181], ["Ru", 0.746, 13.759, 18.123], ["Ru", 0.73, 0.255, 18.07], ["Ru", 3.065, 1.641, 18.048], ["Ru", 0.731, 3.026, 18.073], ["Ru", 0.005, 4.343, 20.244], ["Ru", 2.365, 5.702, 20.285], ["Ru", 0.043, 7.059, 20.306], ["Ru", 2.391, 8.406, 20.299], ["Ru", 0.052, 9.744, 20.3], ["Ru", 2.381, 11.091, 20.306], ["Ru", 0.025, 12.449, 20.283], ["Ru", 2.343, 13.807, 20.242], ["Ru", 2.331, 0.29, 20.205], ["Ru", -0.01, 1.64, 20.193], ["Ru", 2.331, 2.99, 20.206], ["Ru", 3.133, 4.333, 22.382], ["Ru", 0.8, 5.688, 22.394], ["Ru", 3.146, 7.045, 22.401], ["Ru", 0.814, 8.4, 22.403], ["Ru", -1.525, 9.751, 22.403], ["Ru", 0.807, 11.105, 22.4], ["Ru", -1.539, 12.463, 22.394], ["Ru", 0.795, 13.817, 22.382], ["Ru", 0.792, 0.296, 22.371], ["Ru", 3.13, 1.64, 22.366], ["Ru", 0.791, 2.985, 22.371]]}, "run_times": ["r²SCAN relaxation of a bulk crystal, in our DFT code, 2 runs (1 to 2 atoms): 6 to 7 s each on 8 vCPUs (AMD EPYC).", "r²SCAN relaxation of the bulk crystals on their common plane lattice, in our DFT code (1 atoms): 36 s on 16 vCPUs (Intel Xeon).", "search for the stack's forms with the learned potentials PET-MAD-XS and PET-MAD, 2 runs (100 atoms): 496 to 629 s each on 16 vCPUs (AMD EPYC, Intel Xeon).", "r²SCAN relaxation of the stack, in our DFT code, 2 runs (99 to 100 atoms): 925 to 1,338 s each on 16 vCPUs (Intel Xeon).", "r²SCAN single point of a strained bulk crystal, in our DFT code (2 atoms): 85 s on 16 vCPUs (Intel Xeon).", "r²SCAN single point, in our DFT code, 3 runs (45 to 100 atoms): 997 to 6,054 s each on 16 vCPUs (AMD EPYC 9755, Intel Xeon).", "r²SCAN relaxation of one of the parted halves, in our DFT code, 2 runs (45 to 55 atoms): 96 to 119 s each on 16 vCPUs (Intel Xeon).", "PBEsol relaxation of a bulk crystal, in our DFT code, 2 runs (1 to 2 atoms): 5 to 10 s each on 8 vCPUs (AMD EPYC).", "PBEsol single point, in our DFT code, 3 runs (45 to 100 atoms): 614 to 1,741 s each on 16 vCPUs (AMD EPYC 9755, Intel Xeon).", "RPBE relaxation of a bulk crystal, in our DFT code, 2 runs (1 to 2 atoms): 5 to 7 s each on 8 vCPUs (AMD EPYC).", "RPBE single point, in our DFT code, 3 runs (45 to 100 atoms): 405 to 1,831 s each on 16 vCPUs (AMD EPYC 9755, Intel Xeon).", "r²SCAN transmission in our DFT code (202 atoms): 177 s on one H100.", "PBEsol transmission in our DFT code (202 atoms): 161 s on one H100.", "LAK transmission in our DFT code (202 atoms): 218 s on one H100."]}